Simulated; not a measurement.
{"step": "As–H → bare As + H in a nearby bond, in a cell of charge +1", "site": "a dangling bond on As, backed by one Al, one Ga and one In", "place": "1.1 Å into the In₀.₅Ga₀.₅As from interface 1, the upper As-terminated (001) face of In₀.₅Ga₀.₅As under Al₂O₃", "stack": "Al₂O₃ on As-terminated In₀.₅Ga₀.₅As(001)", "series": ["H that leaves one passivated site, to end in a nearby bond (at H106, a dangling bond on As, backed by one Al, one Ga and one In) in a stack of Al₂O₃ on As-terminated In₀.₅Ga₀.₅As(001), by the charge", "the step X–H → bare X + H in a nearby bond, in a cell of charge +1 (X is the site's own atom), at the dangling bonds in a stack of Al₂O₃ on As-terminated In₀.₅Ga₀.₅As(001)"], "model": "The clean cell has 247 atoms and is 11.8 × 11.7 Å in the plane. It repeats 20 Å of In₀.₅Ga₀.₅As and 12 Å of amorphous Al₂O₃, with no vacuum. The cell is a periodic stack of 20 Å of In₀.₅Ga₀.₅As(001), at its own r²SCAN lattice in the plane, and 12 Å of amorphous Al₂O₃, of about 3.2 g/cm³. The alloy is ordered, with In and Ga in alternate planes that are normal to the interface. The channel's two faces have 13 As–Al and 4 As–H bonds, and 4 As–As between their own atoms. The film has just enough oxygen to close every shell. The learned potentials NEP89 and PET-MAD melted the film and cooled it over about 110 ps, with restraints that kept the faces' chosen bonds, the layers and a small dipole, and kept it from crystallising. It was chosen from several such quenches for a clean gap and a weak field in the channel, in r²SCAN. r²SCAN made and undid 12 defects in it, to let it settle, and relaxed its atoms and its period. A real interface has many local structures, and this is only one model. Its faces' As was allowed to bond to the film's metal but not to O, which sets a large dipole. Seven As atoms there are threefold. In HSE06 the film's bands, and probably its defects' levels with them, lie 1.7 eV lower against the channel than on a cation-terminated (001) face, and the barrier for electrons is 1.1 eV in place of 2.8. Measured barriers are nearer the latter.", "method": "Plane-wave PAW DFT in our DFT code, with waves that fade out about a cutoff of 510 eV and end at 561, the one k-point (¼, ¼, ¼) and 0.01 eV of Gaussian smearing. A model of springs sketched routes for this step, with its possible partners and the sides from which they meet. A learned potential followed those, and proposed 4 routes. The meta-GGA r²SCAN took a single point at each one's top, and relaxed the ends of the lowest 3, with all atoms free in a fixed lattice. It ran a climbing-image nudged elastic band of five inner images on 1 of them. The screened hybrid HSE06 then relaxed that route's ends and band again. The values in the double range-separated hybrid HISS are single points on HSE06's structures. A charge's periodic images are removed by this study's own solution of Komsa and Pasquarello's model for layered dielectrics. A band edge is the bulk's in the same functional, lined up by the potential in its layer. Every functional's start, top and end were solved with a search for lower electronic states. This is one step at one site of one model, and another mechanism can be lower. The energies have no vibrations, tunnelling or temperature.", "known_errors": "Against 10 measured activation energies of H₂'s reaction with dangling bonds and of the H's loss, with zero-point terms, HSE06 was 0.35 eV off on average (16% of their size). That missed our marks, but beat predicting no change between like cases. The others' mean misses were: HISS 0.36 eV (17%), r²SCAN 0.39 eV (18%). At the Si and Ge of a channel, its barriers counted from H₂ in the gas were on average 0.33 eV too low (21%), and its energies to free an H atom 0.48 eV too high (18%). Some of the measured barriers count from H₂ dissolved in the oxide, which could move that first error by 0.1 eV (6%) either way. Those are all in Si, SiGe, SiC or SiO₂, and no other material's, passivant's or step's energy was checked. This stack's HSE06 barrier for holes from In₀.₅Ga₀.₅As into amorphous Al₂O₃, as a mean over its interfaces, is 1.17 eV (44%) over one laboratory's measurement. This stack's HSE06 barrier for electrons from the valence edge of In₀.₅Ga₀.₅As into amorphous Al₂O₃, as a mean over its interfaces, is 1.76 eV (52%) under the median of 2 laboratories' measurements. In 162 cases drawn at random, a wider search from another seed found a top over 0.1 eV lower in r²SCAN for 11, by up to 1.05 eV (65% of its barrier). In 124 cases, VASP's r²SCAN barrier on the same structures differed by 0.01 eV on average (0.9%).", "notes": ["In HSE06 and r²SCAN H248 ends on As87 alone, and not midway in a bond.", "In HSE06 and r²SCAN an atom over 5 Å away moves by over 0.4 Å between the ends, so the energies may include a change in the stack itself.", "In HSE06, HISS and r²SCAN the start has spin or a change of bonds elsewhere in the stack. Its energy then depends on this thin cell, so no barrier or reaction energy uses it."], "conventions": "The reaction energy is the end's less the start's. Each is this route's own local minimum, with the reactants or the products side by side, and their lowest form can lie well under it. Atoms keep their numbers in the clean stack, but for added ones and the site's own H, which follow those, and z runs across the layers. Each near atom is given in one periodic image, so a bond may cross the cell's edge. An IAO charge is an atom's charge in our DFT code's intrinsic atomic orbitals. This thin cell's gap is wider than the bulk's, so it can hold a carrier on atoms that it would leave in a thick layer.", "bonds_in_HSE06": {"broken": ["As87–In93", "As101–H248", "Al184–O214"], "formed": ["As87–H248", "In93–As97"]}, "reverse_barrier_eV": {"HSE06": 0.69, "HISS": 0.92, "r²SCAN": 0.6}, "eV over the neutral passivated site alone and a hole at the valence edge of In₀.₅Ga₀.₅As": {"top": {"HSE06": 1.35, "HISS": 1.46, "r²SCAN": 1.41}, "end": {"HSE06": 0.66, "HISS": 0.55, "r²SCAN": 0.81}}, "paths": {"HSE06": {"distance_along_it_angstrom": [0.0, 0.45, 1.9, 3.01, 3.76, 4.67, 5.52], "uncorrected_energy_eV": [0.0, 0.04, 0.59, 0.78, 1.2, 0.6, 0.51], "lengths_angstrom": {"As87–In93": [2.64, 2.67, 3.64, 3.8, 3.67, 3.87, 3.96], "As87–H248": [3.49, 3.4, 3.34, 2.76, 1.97, 1.53, 1.51], "In93–As97": [3.84, 3.74, 2.91, 2.77, 2.74, 2.77, 2.79], "In93–H248": [3.16, 3.14, 3.37, 3.11, 2.81, 2.68, 2.57], "As101–H248": [1.52, 1.52, 1.52, 1.53, 1.76, 2.65, 2.98], "Al184–O214": [2.13, 2.13, 2.53, 2.36, 2.37, 2.4, 2.47]}}, "r²SCAN": {"distance_along_it_angstrom": [0.0, 0.48, 1.27, 2.14, 2.94, 3.87, 4.71], "uncorrected_energy_eV": [0.0, 0.04, 0.32, 0.72, 1.13, 0.61, 0.53], "lengths_angstrom": {"As87–In93": [2.65, 2.67, 2.92, 3.58, 3.69, 3.89, 3.96], "As87–H248": [3.49, 3.39, 3.09, 2.69, 1.95, 1.52, 1.51], "In93–As97": [3.86, 3.75, 3.28, 2.82, 2.75, 2.78, 2.8], "In93–H248": [3.15, 3.13, 3.14, 3.09, 2.82, 2.67, 2.57], "As101–H248": [1.52, 1.52, 1.52, 1.52, 1.77, 2.67, 2.98], "Al184–O214": [2.14, 2.14, 2.25, 2.37, 2.41, 2.46, 2.52]}}}, "hydrogen's_vibrations_in_r²SCAN": {"moving_atoms_with_all_others_held": ["H248"], "harmonic_modes_per_cm": {"start": [608, 660, 2144], "top": ["898i", 749, 876], "end": [523, 555, 2134]}, "zero_point_energy_to_add_eV": {"barrier": {"H": -0.111, "D": -0.078}, "reverse_barrier": {"H": -0.098, "D": -0.07}, "reaction_energy": {"H": -0.012, "D": -0.009}}}, "rates": {"about": "Estimates as (kT/h) exp(−barrier/kT), with any zero-point term above, and with no entropy or tunnelling. They are for atoms that already lie as at that end, so the supply of a reactant isn't in them. A barrier under 0.15 eV has none, nor has a path with no top between its ends, or an end that is held or that lies over a dip. The isotope ratio is from the harmonic partition functions of the modes above. An error of 0.1 eV is a factor of 18 at 125 °C, and of 6 at 400 °C.", "reverse at 125 °C": {"log10_per_second": {"HSE06": 5.4, "HISS": 2.5, "r²SCAN": 6.6}, "spread_in_decades": 4.1, "rate_over_that_with_D_for_every_moving_H": 2.6}, "reverse at 400 °C": {"log10_per_second": {"HSE06": 8.7, "HISS": 7.0, "r²SCAN": 9.4}, "spread_in_decades": 2.4, "rate_over_that_with_D_for_every_moving_H": 1.9}}, "electrons_in_HSE06": {"gap of In₀.₅Ga₀.₅As, eV": 0.52, "start": {"iao_charges": {"H248": 0.01, "As101": -0.12, "As87": -0.16, "In93": 0.27}, "hirshfeld_spins": {"As4": 0.66}}, "top": {"iao_charges": {"H248": 0.02, "As101": -0.15, "As87": -0.1, "In93": 0.31}, "hirshfeld_spins": {"As101": 0.26, "As87": 0.21, "As98": 0.13}, "localised orbitals over the valence edge of In₀.₅Ga₀.₅As": [{"eV": 0.12, "spin": "down", "filling": 0.0, "largest_shares": {"As101": 0.17, "As87": 0.16, "As98": 0.12, "H248": 0.09}}]}, "end": {"iao_charges": {"H248": -0.01, "As101": -0.21, "As87": 0.02, "In93": 0.3}, "hirshfeld_spins": {"As101": 0.53, "As98": 0.15}, "localised orbitals over the valence edge of In₀.₅Ga₀.₅As": [{"eV": -0.38, "spin": "up", "filling": 1.0, "largest_shares": {"As101": 0.2, "As98": 0.13, "Al135": 0.04, "As4": 0.04}}, {"eV": 0.87, "spin": "down", "filling": 0.0, "largest_shares": {"As101": 0.4, "As98": 0.13}}]}}, "ends_in_HSE06": {"start": [{"atom": "H248", "bonds_angstrom": {"As101": 1.518}}, {"atom": "As101", "bonds_angstrom": {"H248": 1.518, "Al236": 2.458, "Ga94": 2.459, "In93": 2.686}, "bond_angles_degrees": [90.9, 93.1, 94.7, 113.1, 117.3, 128.8]}, {"atom": "As87", "bonds_angstrom": {"Ga78": 2.436, "Ga96": 2.476, "In93": 2.644, "In79": 2.654}, "bond_angles_degrees": [98.4, 104.8, 110.3, 112.4, 114.3, 115.4]}, {"atom": "In93", "bonds_angstrom": {"As82": 2.605, "As100": 2.626, "As87": 2.644, "As101": 2.686}, "bond_angles_degrees": [97.9, 101.6, 108.3, 110.3, 111.3, 123.7]}], "end": [{"atom": "H248", "bonds_angstrom": {"As87": 1.512}}, {"atom": "As101", "bonds_angstrom": {"Al236": 2.441, "Ga94": 2.463, "In93": 2.766}, "bond_angles_degrees": [108.8, 118.6, 132.5]}, {"atom": "As87", "bonds_angstrom": {"H248": 1.512, "Ga78": 2.449, "Ga96": 2.472, "In79": 2.694}, "bond_angles_degrees": [100.9, 103.2, 108.8, 109.6, 114.7, 117.9]}, {"atom": "In93", "bonds_angstrom": {"As100": 2.608, "As82": 2.623, "As101": 2.766, "As97": 2.794}, "bond_angles_degrees": [83.8, 97.4, 100.7, 114.9, 123.5, 135.2]}]}, "near_atoms_in_HSE06_angstrom": {"start": {"H248": [1.04, 0.35, 1.06], "As101": [-0.07, 1.39, 1.09], "As87": [0.02, -1.44, -1.76], "In93": [-1.77, -0.17, -0.29], "Ga94": [1.31, 2.97, -0.19], "Ga96": [1.4, -2.93, -0.34], "Ga78": [1.37, 0.02, -3.17], "As86": [2.75, 1.38, -1.52], "O247": [2.19, -0.23, 3.08], "As100": [-2.7, -2.11, 1.21], "Al236": [0.06, 1.75, 3.52], "As103": [-0.81, -3.74, 0.85], "As82": [-3.25, 1.29, -1.86], "Al225": [0.92, -1.06, 3.86], "O145": [-0.46, -2.13, 3.54], "As104": [3.26, -2.24, 1.25], "O220": [-0.29, 0.18, 4.27], "In79": [-1.63, -3.06, -3.06], "In89": [4.38, -0.19, -0.05], "O201": [-2.9, 0.36, 3.66], "As98": [-2.82, 3.54, 1.1], "O116": [1.73, 2.34, 3.85], "Al223": [3.0, 1.05, 3.83], "O148": [-1.3, 2.8, 4.04], "Ga90": [-4.61, 2.57, -0.25], "Ga92": [-4.54, -2.85, -0.38], "As97": [-5.25, 0.61, 1.12], "As72": [2.7, -1.55, -4.61], "O214": [-4.65, 2.51, 4.02], "Al184": [-4.69, 3.19, 6.04]}, "top, those over 0.1 Å from the start": {"H248": [0.0, 0.0, 0.0], "As101": [-0.42, 1.4, 0.98], "As87": [0.08, -1.25, -1.52], "In93": [-2.79, 0.1, 0.32], "Ga94": [1.23, 2.91, -0.16], "Ga96": [1.5, -2.85, -0.32], "O247": [2.11, -0.17, 2.98], "As100": [-2.74, -2.32, 1.31], "Al236": [0.05, 1.69, 3.43], "As104": [3.34, -2.2, 1.32], "In79": [-1.61, -2.89, -2.94], "As98": [-2.82, 3.65, 1.0], "Ga90": [-4.59, 2.8, -0.44], "Ga92": [-4.55, -2.95, -0.37], "As97": [-5.32, 0.9, 1.05], "O214": [-4.61, 2.45, 3.92], "Al184": [-4.66, 3.22, 6.17]}, "end, those over 0.1 Å from the start": {"H248": [-0.56, -0.65, -0.87], "As101": [-0.45, 1.56, 1.14], "As87": [0.14, -1.55, -1.86], "In93": [-2.68, 0.12, 0.37], "Ga94": [1.21, 2.85, -0.14], "O247": [2.16, -0.15, 2.99], "As100": [-2.76, -2.34, 1.26], "In89": [4.43, -0.28, -0.14], "As98": [-2.82, 3.63, 1.01], "Ga90": [-4.61, 2.74, -0.43], "Ga92": [-4.54, -2.97, -0.41], "As97": [-5.29, 0.83, 1.06], "O214": [-4.61, 2.48, 3.89], "Al184": [-4.67, 3.28, 6.23]}}, "run_times": ["r²SCAN relaxation in our DFT code (247 atoms): 162 s on 16 vCPUs (AMD EPYC).", "r²SCAN single point with a search for lower states in our DFT code, 4 runs (247 atoms): 108 to 616 s each on 32 vCPUs (AMD EPYC, Intel Xeon).", "sketches of the reaction's routes from a model of springs, 2 runs: 4 to 6 s each on 2 vCPUs (AMD EPYC).", "searches for saddles and their ends with a learned potential, and not DFT, 2 runs (247 atoms): 21 to 22 s each on one shared H100.", "r²SCAN single point in our DFT code, 11 runs (247 atoms): 125 to 790 s each on 16 vCPUs (AMD EPYC, AMD EPYC 9755, Intel Xeon).", "r²SCAN relaxation of a reaction's end in our DFT code, 19 runs (247 atoms): 529 to 2,502 s each on 16 vCPUs (AMD EPYC, Intel Xeon, Intel Xeon 6975P-C).", "r²SCAN elastic band in our DFT code (247 atoms): 2,290 s on 32 vCPUs (AMD EPYC).", "HSE06 relaxation in our DFT code (247 atoms): 280 s on 32 vCPUs (AMD EPYC).", "HSE06 single point with a search for lower states in our DFT code (247 atoms): 54 s on one H200.", "HSE06 relaxation of a reaction's end in our DFT code, 2 runs (247 atoms): 32 to 45 s each on one H100.", "HSE06 elastic band in our DFT code (247 atoms): 398 s on one H100.", "HSE06 single point with a search for lower states in our DFT code, 3 runs (247 atoms): 59 to 93 s each on one H100.", "HISS single point with a search for lower states in our DFT code, 3 runs (247 atoms): 69 to 114 s each on one H100.", "HISS single point with a search for lower states in our DFT code (247 atoms): 81 s on one H200.", "r²SCAN displacements of hydrogen in our DFT code, 3 runs (247 atoms): 646 to 947 s each on 16 vCPUs (AMD EPYC).", "search of the reaction's routes with the learned potential PET-MAD (247 atoms): 398 s on 16 vCPUs (Intel Xeon).", "r²SCAN relaxation of a reaction's end in our DFT code, 2 runs (247 atoms): 25 to 28 s each on one H100.", "r²SCAN elastic band in our DFT code, 3 runs (247 atoms): 140 to 227 s each on one H100."]}